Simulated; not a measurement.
{"formula": "BaPtAuSb2", "space_group": "P2_1/m", "property": "Bader charges", "method": {"name": "r²SCAN+rVV10, with Bader's analysis of the density", "program": "our DFT code", "known_error": "In our tests on over 100 crystals, our DFT code's and VASP's mean charges of an element differed by 0.01 e in the median, and by about 0.3 e at most, in perchlorates, where our DFT code's match a calculation with all the electrons."}, "notes": ["Sites are numbered by element in the order of the structure's list, and are given only where an element's atoms differ by 0.05 e or more.", "A Bader charge is not an oxidation state: in a salt it's usually smaller, and in an alloy it also counts how the atoms share the space.", "Our own script averages the atoms' charges, and gives any maximum of the density on a bond between two like atoms of a non-metal or metalloid to those atoms.", "Electrons between the atoms, as in an electride, count as an atom's unless the density has a maximum there.", "The values leave out spin–orbit coupling."], "values": {"mean_charges_e": {"Ba": 1.31, "Pt": -1.1, "Au": -0.63, "Sb": 0.21}, "charges_of_unlike_sites_e": {"Sb1": 0.08, "Sb2": 0.33}, "mean_basin_volumes_Å3": {"Ba": 25.6, "Pt": 25.6, "Au": 25.0, "Sb": 24.2}}, "structure": {"cell": {"a": 4.83, "b": 4.82, "c": 10.712, "beta": 90.67}, "sites": [["Ba", "2e", 0.2448, 0.25, 0.2477], ["Pt", "2e", 0.2518, 0.25, 0.614], ["Au", "2e", 0.7778, 0.25, 0.0001], ["Sb", "2e", 0.2728, 0.25, 0.8622], ["Sb", "2e", 0.7493, 0.25, 0.5001]], "relaxed_in": "r²SCAN+rVV10", "starting_structure": "a calculated one, made by putting other elements into a structure from the Materials Project or the Crystallography Open Database and relaxing it with the learned potential PET-OMat"}, "ground_state": {"method": "r²SCAN+rVV10", "program": "our DFT code", "energy_above_hull_meV_per_atom": 4, "magnetic_order": "none"}, "run_times": {"this_property": ["Our DFT code, r²SCAN+rVV10 single point with Bader charges (10 atoms, 360 k-points): 19 s on 16 vCPUs (AMD EPYC)."]}}